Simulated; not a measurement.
{"material": "amorphous SiO₂/largely crystalline HfO₂ with an oxide layer of Yb", "family": "dipole layers between amorphous silica and largely crystalline hafnia", "design": {"dopant": "Yb", "codopant": null, "share": 50}, "added_cations_1e14_per_cm2": {"Yb": 7.26}, "method": "Learned potentials made this structure. NEP89 quenched the two films, and PET-MAD relaxed them, and then, with every mass set to 25 u, melted the middle of the stack at 5000 K, held it at 3200 K for 4.5 ps, cooled it to 1400 K in 9 ps and then to 100 K, and relaxed it. r²SCAN in VASP at 420 eV (PAW, Γ point, dipole correction) then relaxed it for up to 12 steps, towards 0.12 eV/Å. Atoms tagged 0 stayed where the potentials put them, and those tagged 2 moved as one body. A threshold shift is the vacuum step of a blank, which is the same stack with a layer of HfO₂, less this stack's. The learned potential is poor for open 4f shells, so it melted Lu in place of Yb, and only the DFT relaxation tells the two apart. There Yb is trivalent, with its 4f electrons held in the core, so their levels are left out of the gap. Our DFT code has no PAW file of Eu, Gd or Yb with 4f in the core, so VASP calculated these cells. The undoped ones are our DFT code's.", "check_against_measurements": "This method missed its check: for six elements, differences between mean shifts were 0.32 V off, where 0.25 was allowed and predicting no change gives 0.44. That supports a large change's direction, and not its size. The other quantities are unchecked. No measured shift was compared for Yb.", "limits": "There is no silicon channel, gate metal or fixed charge, and the layer was put at the interface by hand. The potentials have no explicit long-range electrostatics. PET-MAD's energies favour large dipoles more than r²SCAN's do, so it probably exaggerates differences between layers. The slab's free faces can set its gap. The melt's height is fixed by an assumed volume for each oxide, which the added thickness mostly repeats.", "note": "This is one small glass. Its step scatters from glass to glass by 0.6 to 1.2 V, depending on the layer, so only the mean of many is a prediction. A state's shares are of its weight inside VASP's PAW spheres, and another division would give other shares.", "zero_of_the_shifts": "The blank only adds HfO₂ to HfO₂, which should shift nothing, yet its vacuum step lies 0.26 ± 0.05 V from that of the stack with no layer, for an unknown cause. So the zero of these shifts is unsure by about that much, and those from the blank were mostly more negative than the measured ones.", "threshold_shift_of_all_cells_V": {"mean": -0.272, "standard_error": 0.088, "cells": 127, "mean_from_the_stack_with_no_layer": -0.004}, "r2SCAN": {"vacuum_step_hafnia_less_silica_eV": -0.762, "slab_gap_eV": 4.398, "highest_filled_state_shares": {"O": 0.95, "Si": 0.0, "Hf": 0.05, "Yb": 0.0}, "lowest_empty_state_shares": {"O": 0.36, "Si": 0.12, "Hf": 0.08, "Yb": 0.44}, "threshold_shift_V": -0.739, "largest_force_left_eV_per_angstrom": 0.562, "dopants": {"Yb": {"effective_coordination_number": 4.65, "oxygen_bond_angstrom": 2.157, "share_of_its_oxygens_on_Si": 0.5, "share_of_its_oxygens_on_Hf": 0.5}}, "Si_O_Si_bridges": 42, "oxygens_on_one_Si": 12, "O_O_bonds": 0}, "structure_from_the_learned_potentials": {"cell_angstrom": [10.5, 10.5, 29.0], "elements": "O Si O O O O Si O O O Si O O O Si O O Si O Si O Si O O O Si O Si Si O Si Si O O O O Si O O O O O Si O O O O O Si Si Si Si O O O O O O O O Si O O Si Si Si O O Si O Si O O Hf O Hf Hf Hf Hf O Hf O Hf Hf O O Hf O Hf O Hf O Hf O O Hf O O O Hf O Hf O O O O O O O O O O Hf O O O O O O O O O O O Hf Hf Hf O Hf O O Hf O O O O Hf O Hf O Hf O O O O O Yb Yb O Yb O Yb O O O Yb O Yb O O O O Yb Yb", "tags": "01010000100110100100010101110100001000111101111011010101101111101001001111221122122112121211222211111221222112212122211112221221111212111222212111111111111111111111", "positions_angstrom": [[2.121, 7.28, 5.154], [6.305, 8.993, 9.878], [10.264, 1.556, 7.889], [2.374, 6.668, 15.286], [2.691, 8.242, 7.644], [8.355, 8.876, 6.709], [4.831, 10.38, 6.038], [0.05, 10.174, 5.928], [3.428, 1.161, 9.875], [6.27, 8.581, 8.277], [0.687, 0.964, 6.666], [0.488, 10.346, 13.041], [8.561, 1.085, 11.92], [10.127, 7.461, 5.525], [1.336, 9.02, 13.374], [0.096, 8.623, 7.941], [5.405, 4.219, 6.304], [4.609, 5.349, 10.055], [1.073, 3.748, 7.494], [0.381, 2.865, 8.648], [3.674, 9.359, 5.46], [8.498, 3.812, 10.263], [3.021, 3.514, 5.631], [5.892, 1.617, 12.0], [0.8, 4.905, 5.17], [3.721, 5.83, 14.84], [4.519, 5.153, 16.142], [2.785, 3.042, 13.582], [0.868, 6.426, 5.738], [4.086, 3.81, 10.167], [1.425, 3.586, 5.919], [3.498, 0.993, 8.261], [4.831, 1.484, 5.564], [4.603, 10.494, 7.63], [6.885, 0.015, 10.082], [6.742, 6.724, 6.547], [9.913, 8.779, 6.479], [4.023, 2.496, 7.863], [1.469, 2.759, 9.818], [0.637, 5.809, 11.785], [5.449, 10.205, 13.75], [3.33, 4.558, 13.854], [6.857, 8.356, 6.791], [3.253, 6.141, 10.665], [2.013, 8.007, 12.187], [9.617, 3.64, 9.167], [7.404, 7.899, 10.473], [1.055, 6.288, 7.357], [1.803, 6.747, 11.136], [7.339, 6.37, 10.928], [1.317, 7.613, 8.247], [5.418, 1.333, 13.506], [0.813, 2.128, 5.516], [0.309, 8.282, 14.43], [2.126, 0.716, 7.408], [3.997, 2.004, 13.957], [9.325, 3.866, 11.736], [6.137, 9.443, 5.795], [7.906, 4.351, 16.428], [1.206, 7.38, 9.805], [2.979, 2.649, 10.439], [7.943, 5.277, 9.902], [5.781, 5.838, 11.097], [5.452, 5.758, 6.918], [7.229, 1.263, 11.078], [3.242, 7.932, 6.126], [4.287, 6.706, 6.311], [4.989, 8.795, 10.78], [4.372, 2.923, 6.32], [5.309, 5.519, 8.524], [9.7, 5.324, 12.467], [4.618, 6.905, 14.019], [4.473, 1.794, 19.874], [7.901, 5.502, 18.301], [2.618, 3.217, 21.825], [4.369, 4.631, 22.31], [4.356, 5.607, 18.393], [9.613, 2.847, 19.76], [4.368, 9.878, 22.324], [6.123, 5.743, 22.03], [6.178, 8.143, 19.671], [9.617, 3.213, 21.829], [0.868, 4.628, 22.31], [2.609, 8.092, 19.776], [2.713, 4.287, 18.314], [2.618, 0.491, 22.028], [9.671, 8.128, 19.742], [4.367, 8.504, 23.796], [0.91, 0.292, 18.458], [7.864, 3.255, 23.783], [4.299, 0.256, 18.444], [4.234, 9.972, 16.526], [9.619, 1.962, 23.412], [2.618, 8.465, 21.84], [4.365, 3.259, 23.781], [0.869, 9.876, 22.324], [7.384, 2.667, 10.213], [9.723, 6.674, 17.691], [0.982, 10.212, 16.453], [0.94, 5.422, 18.426], [4.386, 7.042, 19.882], [7.87, 4.629, 22.314], [0.868, 6.063, 23.841], [7.89, 9.55, 20.173], [4.369, 0.82, 23.841], [6.116, 3.218, 21.826], [6.116, 8.466, 21.841], [0.9, 4.289, 20.175], [7.806, 1.774, 19.7], [0.869, 0.818, 23.842], [0.871, 3.257, 23.781], [9.47, 1.72, 14.75], [2.619, 7.21, 23.42], [4.417, 4.364, 20.178], [7.874, 6.062, 23.844], [9.618, 0.486, 22.033], [6.12, 0.491, 22.03], [0.775, 4.679, 16.52], [9.633, 4.215, 18.361], [2.571, 9.446, 18.326], [0.895, 9.557, 20.207], [9.62, 5.741, 22.026], [9.617, 8.462, 21.839], [4.368, 6.064, 23.84], [6.104, 2.958, 19.757], [7.867, 9.876, 22.326], [6.119, 1.966, 23.411], [7.984, 7.022, 19.775], [2.648, 2.89, 19.724], [6.197, 9.621, 18.268], [0.83, 1.779, 19.932], [2.619, 1.967, 23.41], [4.371, 9.563, 20.15], [2.617, 5.743, 22.025], [0.844, 6.986, 19.867], [2.632, 1.473, 18.195], [8.002, 0.175, 18.384], [7.869, 0.817, 23.846], [9.62, 7.209, 23.42], [0.869, 8.504, 23.796], [6.12, 7.212, 23.422], [7.804, 4.35, 20.117], [7.864, 8.503, 23.797], [1.35, 2.755, 14.181], [2.618, 6.834, 18.013], [2.748, 9.367, 14.078], [0.234, 6.347, 15.457], [6.107, 0.016, 15.86], [6.168, 6.727, 18.097], [4.356, 8.569, 12.796], [8.067, 10.121, 16.362], [6.018, 3.461, 16.198], [2.596, 2.692, 11.988], [6.005, 4.216, 18.205], [9.678, 9.53, 18.343], [10.3, 1.88, 12.867], [9.697, 1.598, 17.89], [9.834, 10.227, 15.223], [5.957, 1.574, 17.513], [9.892, 5.094, 14.028], [6.362, 1.886, 14.724], [8.38, 6.261, 12.2], [2.573, 8.781, 16.204], [9.77, 3.223, 16.238]]}, "structure_after_r2SCAN": {"cell_angstrom": [10.5, 10.5, 29.0], "elements": "O Si O O O O Si O O O Si O O O Si O O Si O Si O Si O O O Si O Si Si O Si Si O O O O Si O O O O O Si O O O O O Si Si Si Si O O O O O O O O Si O O Si Si Si O O Si O Si O O Hf O Hf Hf Hf Hf O Hf O Hf Hf O O Hf O Hf O Hf O Hf O O Hf O O O Hf O Hf O O O O O O O O O O Hf O O O O O O O O O O O Hf Hf Hf O Hf O O Hf O O O O Hf O Hf O Hf O O O O O Yb Yb O Yb O Yb O O O Yb O Yb O O O O Yb Yb", "tags": "01010000100110100100010101110100001000111101111011010101101111101001001111221122122112121211222211111221222112212122211112221221111212111222212111111111111111111111", "positions_angstrom": [[2.121, 7.28, 5.154], [6.453, 8.67, 9.883], [10.264, 1.556, 7.889], [3.049, 5.879, 15.516], [2.691, 8.242, 7.644], [8.355, 8.876, 6.709], [4.831, 10.38, 6.038], [0.05, 10.174, 5.928], [3.419, 1.059, 9.873], [6.27, 8.581, 8.277], [0.687, 0.964, 6.666], [0.945, 9.655, 13.241], [8.913, 0.591, 11.975], [10.127, 7.461, 5.525], [1.83, 8.333, 13.473], [0.096, 8.623, 7.941], [5.405, 4.219, 6.304], [4.607, 5.175, 10.005], [1.073, 3.748, 7.494], [0.381, 2.865, 8.648], [3.674, 9.359, 5.46], [8.567, 3.439, 10.342], [3.021, 3.514, 5.631], [6.272, 1.15, 12.048], [0.8, 4.905, 5.17], [4.346, 5.03, 14.943], [5.38, 4.313, 16.061], [3.064, 2.366, 13.644], [0.868, 6.426, 5.738], [4.161, 3.616, 10.289], [1.425, 3.586, 5.919], [3.498, 0.993, 8.261], [4.831, 1.484, 5.564], [4.603, 10.494, 7.63], [7.252, -0.458, 10.175], [6.742, 6.724, 6.547], [9.913, 8.779, 6.479], [4.023, 2.496, 7.863], [1.512, 2.73, 9.8], [0.584, 5.508, 11.474], [5.938, 9.532, 13.615], [3.778, 3.778, 14.008], [6.857, 8.356, 6.791], [3.165, 5.873, 10.323], [2.282, 7.4, 12.188], [9.666, 3.687, 9.217], [7.478, 7.437, 10.324], [1.055, 6.288, 7.357], [1.789, 6.456, 10.961], [7.309, 5.988, 10.971], [1.317, 7.613, 8.247], [5.666, 0.645, 13.452], [0.813, 2.128, 5.516], [0.984, 7.557, 14.643], [2.126, 0.716, 7.408], [4.143, 1.162, 13.652], [9.36, 3.525, 11.797], [6.137, 9.443, 5.795], [9.012, 3.529, 16.336], [1.215, 7.398, 9.812], [2.967, 2.511, 10.501], [7.586, 4.691, 10.066], [5.643, 5.771, 11.189], [5.452, 5.758, 6.918], [7.58, 0.782, 11.132], [3.242, 7.932, 6.126], [4.287, 6.706, 6.311], [5.133, 8.521, 10.764], [4.372, 2.923, 6.32], [5.309, 5.519, 8.524], [9.812, 5.007, 12.417], [5.098, 6.203, 14.087], [5.574, 0.439, 19.803], [8.957, 4.288, 18.354], [3.669, 1.794, 21.736], [5.42, 3.208, 22.222], [5.368, 4.306, 18.443], [10.66, 1.538, 19.659], [5.419, 8.455, 22.236], [7.174, 4.32, 21.942], [7.209, 6.772, 19.675], [10.668, 1.79, 21.74], [1.919, 3.205, 22.222], [3.635, 6.772, 19.7], [3.724, 2.919, 18.186], [3.669, -0.932, 21.94], [10.679, 6.869, 19.584], [5.418, 7.081, 23.708], [1.96, -0.993, 18.4], [8.915, 1.832, 23.695], [5.367, -1.095, 18.445], [5.409, 8.988, 16.424], [10.67, 0.539, 23.324], [3.669, 7.042, 21.752], [5.416, 1.836, 23.693], [1.92, 8.454, 22.236], [7.765, 2.079, 10.16], [10.598, 5.58, 17.814], [2.129, 9.342, 16.39], [2.028, 4.16, 18.39], [5.434, 5.699, 19.909], [8.921, 3.206, 22.226], [1.919, 4.64, 23.753], [8.986, 8.21, 20.078], [5.42, -0.603, 23.753], [7.166, 1.796, 21.738], [7.167, 7.043, 21.753], [1.973, 2.934, 20.096], [8.925, 0.436, 19.696], [1.92, -0.604, 23.754], [1.922, 1.834, 23.693], [9.818, 0.818, 14.856], [3.67, 5.787, 23.332], [5.449, 2.977, 20.082], [8.925, 4.64, 23.756], [10.669, -0.937, 21.945], [7.172, -0.932, 21.942], [1.66, 3.833, 16.429], [10.685, 2.978, 18.305], [3.639, 8.093, 18.158], [1.935, 8.206, 20.083], [10.671, 4.318, 21.938], [10.668, 7.039, 21.751], [5.419, 4.641, 23.752], [7.195, 1.583, 19.58], [8.918, 8.453, 22.238], [7.17, 0.544, 23.323], [9.0, 5.702, 19.843], [3.71, 1.565, 19.641], [7.156, 8.283, 18.376], [1.835, 0.457, 19.823], [3.67, 0.544, 23.322], [5.317, 8.194, 20.118], [3.668, 4.32, 21.937], [1.836, 5.679, 19.808], [3.71, 0.124, 18.217], [8.872, -1.1, 18.315], [8.92, -0.606, 23.758], [10.671, 5.786, 23.332], [1.92, 7.081, 23.708], [7.171, 5.789, 23.333], [8.82, 2.988, 20.02], [8.915, 7.08, 23.709], [1.686, 2.006, 14.401], [3.682, 5.409, 18.156], [3.348, 8.668, 13.943], [0.838, 5.562, 15.642], [7.076, -0.66, 15.627], [7.196, 5.39, 18.117], [4.85, 7.823, 12.705], [8.809, 8.886, 16.288], [7.061, 2.917, 15.956], [2.531, 2.391, 12.062], [6.997, 2.909, 18.056], [10.695, 8.316, 18.131], [10.64, 1.077, 12.982], [10.721, 0.358, 17.656], [10.683, 9.482, 15.594], [7.291, 0.294, 17.629], [10.282, 4.879, 13.924], [6.536, 1.273, 14.709], [8.418, 5.901, 12.189], [3.643, 7.951, 15.966], [10.798, 2.228, 16.208]]}, "run_times": ["melt and quench of 2 cells with the learned potential PET-MAD, 64 runs (164 atoms): 2,050 to 5,884 s each on 4 vCPUs (AMD EPYC, Intel Xeon).", "r²SCAN relaxation in VASP, 128 runs (164 atoms): 921 to 14,231 s each on 16 vCPUs (AMD EPYC, Intel Xeon).", "HSE06 single point in VASP, 4 runs (164 atoms): 1,206 to 1,840 s each on 16 vCPUs (AMD EPYC)."]}